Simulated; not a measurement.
{"formula": "C8H10Br2Cl4N6O2Pd", "space_group": "P-1", "property": "band gap under pressure", "method": {"name": "r²SCAN+rVV10, from cells of slightly less and more volume with the shape and atoms relaxed, at 0 K", "program": "dft", "known_error": "In our tests of r²SCAN on nine mostly stiff crystals without moments, the gap's dE/d ln V was on average 1.0 eV from the measured one and its dE/dP 7 meV per GPa, though a soft crystal's error per GPa can be many times that."}, "notes": ["Its molecules, chains or layers are only weakly bound to one another, so the modulus, and any slope per GPa, is rough.", "The remaining notes are on the crystal's structure and ground state.", "In a crystal of molecules, the gap in r²SCAN+rVV10 was typically 35 to 45% narrower than by G₀W₀ in our tests."], "caution": "Some of these results are doubtful; see the notes after them.", "structure": {"cell": {"a": 6.428, "b": 8.611, "c": 9.075, "alpha": 70.93, "beta": 71.42, "gamma": 70.11}, "sites": [["Pd", "1a", 0, 0, 0], ["C", "2i", 0.2457, 0.0559, 0.3965], ["C", "2i", 0.2484, 0.3365, 0.2168], ["C", "2i", 0.266, 0.3919, 0.3423], ["C", "2i", 0.2689, 0.2802, 0.4881], ["O", "2i", 0.2412, 0.9102, 0.4184], ["N", "2i", 0.2366, 0.4335, 0.0722], ["N", "2i", 0.2437, 0.1725, 0.2501], ["N", "2i", 0.2559, 0.1201, 0.5139], ["H", "2i", 0.2312, 0.3822, 0.9876], ["H", "2i", 0.2396, 0.1282, 0.1597], ["H", "2i", 0.2467, 0.0394, 0.6262], ["H", "2i", 0.2389, 0.5576, 0.0411], ["H", "2i", 0.2827, 0.3121, 0.5899], ["Br", "2i", 0.2932, 0.6119, 0.3072], ["Cl", "2i", 0.21, 0.8141, 0.8387], ["Cl", "2i", 0.2697, 0.154, 0.8872]], "relaxed_in": "r²SCAN+rVV10", "starting_structure": "a measured one from the Crystallography Open Database"}, "values": {"gap_slope_with_pressure_meV_per_GPa": 7.5, "gap_slope_with_log_volume_eV": -0.11, "least_direct_gap_slope_with_log_volume_eV": -0.17, "hydrostatic_bulk_modulus_GPa": 14.7}, "ground_state": {"method": "r²SCAN+rVV10", "program": "dft", "energy_above_hull_meV_per_atom": 129, "band_gap_eV": 2.2, "magnetic_order": "none"}, "notes_on_the_results": {"notes": ["With 2% less and more volume (steps of 0.02 in ln V), and the shape and atoms relaxed, the pressure changes by +0.32 and −0.27 GPa, which is a bulk modulus of 14.7 GPa. Each 1% of volume changes a by 0.56%, b by 0.19% and c by 0.22%, and the angles too.", "The r²SCAN+rVV10 gap changes by +3 meV when squeezed and by −2 meV when stretched, so dE/d ln V is −0.11 eV and dE/dP is 7.5 meV per GPa.", "The least direct gap changes by +4 meV when squeezed and by −3 meV when stretched, so its dE/d ln V is −0.17 eV and its dE/dP is 11.7 meV per GPa.", "A slope of under 1 eV in the volume is within the method's error, so even its sign is unsure."]}, "run_times": {"this_property": ["r²SCAN+rVV10 relaxation in a fixed cell, 11 runs (33 atoms, 100 k-points): from 20 s (1 step) to 79 s (6 steps) on 16 vCPUs (Intel Xeon), summing to 9.6 min.", "r²SCAN+rVV10 single point with band energies, 3 runs (33 atoms, 24 k-points): from 13 s (bands at 80 k-points) to 19 s (bands at 48 k-points) on 16 vCPUs (Intel Xeon), summing to 46 s.", "Together these used 2.8 vCPU-hours."]}}